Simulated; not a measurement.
{"formula": "La2Co2In2C", "space_group": "C2/m", "property": "electric field gradients and quadrupole couplings", "method": {"name": "r²SCAN", "program": "dft", "known_error": "In our tests on 74 crystals, none a known magnet or with a U, 83 quadrupole couplings lay typically 10% from the measured ones, but small ones can be far off, and in four salts with nearly degenerate d orbitals Fe's Mössbauer splittings were mostly 1.6 to 3 times too large."}, "notes": ["The gradients are for atoms at rest. Vzz is the tensor's principal value of largest size. A coupling is the size of eQVzz/h, for the isotope's tabulated quadrupole moment Q (Stone, IAEA, INDC(NDS)-0833, 2021).", "Spin–orbit coupling is left out, which can move the gradients at and beside In. In our tests it moved some heavy elements' by next to nothing, and Bi's in Bi₂Se₃ by over half.", "The gradients are those of the magnetic state, whose order, uneven filling of the orbitals or slight distortion can give a site a gradient or an asymmetry that the structure's symmetry forbids. Where it makes a site's atoms differ, the largest is given. An NQR line leaves out the hyperfine field of that order, which would split it.", "The remaining notes are on the crystal's structure and ground state.", "r²SCAN puts the magnetic metals Cr, Fe and Co too low in energy beside many of their compounds, so one that has been made can seem unstable, most of all where that element is among its competing phases."], "caution": "Some of these results are doubtful; see the notes after them.", "structure": {"cell": {"a": 11, "b": 4.379, "c": 7.418, "beta": 124.93}, "sites": [["La", "4i", 0.4375, 0, 0.1696], ["Co", "4i", 0.1801, 0, 0.2286], ["In", "4i", 0.1789, 0, 0.5894], ["C", "2a", 0, 0, 0]], "relaxed_in": "r²SCAN", "starting_structure": "a calculated one from the Alexandria database"}, "values": {"sites": {"La": {"Vzz_1e21_V_per_m2": 4.01, "asymmetry": 0.75, "isotope": "139La", "quadrupole_coupling_size_MHz": 20.0, "highest_NQR_line_MHz": 4.02}, "Co": {"Vzz_1e21_V_per_m2": 3.36, "asymmetry": 0.53, "isotope": "59Co", "quadrupole_coupling_size_MHz": 34.1, "highest_NQR_line_MHz": 7.09}, "In": {"Vzz_1e21_V_per_m2": -11.7, "asymmetry": 0.9, "Vzz_axis": "along b", "isotope": "115In", "quadrupole_coupling_size_MHz": 218, "highest_NQR_line_MHz": 33.9}, "C": {"Vzz_1e21_V_per_m2": -3.26, "asymmetry": 0.13}}}, "ground_state": {"method": "r²SCAN", "program": "dft", "energy_above_hull_meV_per_atom": 112, "magnetic_order": "antiferromagnetic"}, "notes_on_the_results": {"notes": ["By Löwdin's projections, In's p orbital along the axis of Vzz holds 0.86 electrons, and the two across it 0.74 each on average. These counts move charge from anions to cations, so they compare only between sites with like neighbours, and to about 0.03 electron. In our tests an imbalance of under 0.2 electron followed the gradient poorly.", "At La, Co and C, a coarser mesh of k-points may change the gradient by up to a quarter, or by 0.04 × 10²¹ V/m² where it is small.", "Where the asymmetry is near 1, Vzz's sign and axis say little.", "The remaining notes are on the crystal's structure and ground state.", "DFT often gives a metal weak moments that the real one lacks, so this one's may not be real."]}, "run_times": {"this_property": ["r²SCAN single point with electric field gradients, 2 runs (14 atoms, spin-polarised): 95 s (400 k-points) and 2.6 min (675 k-points) on 16 vCPUs (AMD EPYC).", "r²SCAN single point (14 atoms, 384 k-points, spin-polarised): 1.8 min on 16 vCPUs (AMD EPYC).", "Together these used 96 vCPU-minutes."]}}